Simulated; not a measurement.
{"formula": "SrPdVO5", "space_group": "P-1", "property": "orbital make-up of the electronic states", "method": {"name": "r²SCAN, with Löwdin's projections of the states", "program": "our DFT code", "known_error": "In our tests on 61 crystals, our DFT code and VASP agreed within 0.05 eV on a centre and 1 point on a share nine times in ten, but another choice of orbitals often changes a share by 10 to 60% of itself, and typically moves a centre by 0.1 eV, or by 0.3 for an early metal's d and 0.7 for a metal's p."}, "notes": ["Our DFT code projects the states on free atoms' orbitals, made orthogonal by Löwdin's method, and our own script averages over energy, so counts and shares are approximate.", "A shell's centre is the mean energy of the middle 80% of its filled states, over all its element's atoms, and its marks are the means around their 10% and 90% points. Its count includes its share of the bonds, so a formally empty shell has one too.", "What a shell has below the lowest energy that is counted, as in the 2s bands of N, O and F, is left out, so its count can be short.", "Energies are from the valence-band top, and states are counted down to −12 eV. A shell may have gaps between its marks, so its centre is a mean and needn't be a level. Weight in a distant band can pull a mark far out, and the centre too.", "The shares of the highest filled and the lowest empty state are means over any states that are degenerate with them. Those within 0.3 eV can differ, since a flatter band nearby can outweigh that state.", "The rest of the states lies in shells that aren't named, such as most elements' outer s, or in no orbital, as between the atoms. Most metals' empty p shells aren't projected on, so their neighbours' counts and shares take in part of that weight.", "The empty d shell of Sr is projected on for the shares, and not for the counts.", "The d shell of Sr is wide enough to take in part of the neighbours' states, so its weight in the filled states can be too high.", "The remaining notes are on the crystal's structure and ground state.", "r²SCAN can choose the wrong magnetic order, or give one to a crystal that really has none."], "caution": "The crystal's structure or ground state is in some doubt; see the notes after the results.", "values": {"filled_shells": {"Pd 4d": {"electrons_per_atom": 8.2, "centre_eV": -2.81, "lower_mark_eV": -5.7, "upper_mark_eV": -0.4}, "V 3d": {"electrons_per_atom": 3.0, "centre_eV": -4.15, "lower_mark_eV": -5.3, "upper_mark_eV": -2.3}, "O 2p": {"electrons_per_atom": 4.9, "centre_eV": -3.26, "lower_mark_eV": -5.2, "upper_mark_eV": -1.2}}, "shares_within_0.3_eV_of_the_valence_band_top_percent": {"Pd 4d": 47, "O 2p": 45, "V 3d": 3, "Sr 4d": 1, "the rest": 5}, "shares_within_0.3_eV_of_the_conduction_band_bottom_percent": {"O 2p": 46, "Pd 4d": 43, "V 3d": 6, "Sr 4d": 1, "the rest": 4}, "shares_of_the_highest_filled_state_percent": {"O 2p": 54, "Pd 4d": 40, "V 3d": 1, "Sr 4d": 1, "the rest": 4}, "shares_of_the_lowest_empty_state_percent": {"O 2p": 56, "Pd 4d": 38, "Sr 4d": 1, "V 3d": 1, "the rest": 3}}, "structure": {"cell": {"a": 5.821, "b": 6.175, "c": 7.053, "alpha": 107.26, "beta": 97.96, "gamma": 111.49}, "sites": [["Sr", "2i", 0.3467, 0.6828, 0.2273], ["Pd", "1a", 0, 0, 0], ["Pd", "1b", 0, 0, 0.5], ["V", "2i", 0.3308, 0.661, 0.7399], ["O", "2i", 0.0578, 0.9042, 0.2374], ["O", "2i", 0.0991, 0.6717, 0.865], ["O", "2i", 0.2588, 0.3626, 0.576], ["O", "2i", 0.3739, 0.8514, 0.6096], ["O", "2i", 0.391, 0.255, 0.0688]], "relaxed_in": "r²SCAN", "starting_structure": "a calculated one from the Alexandria database"}, "ground_state": {"method": "r²SCAN", "program": "our DFT code", "energy_above_hull_meV_per_atom": 78, "magnetic_order": "antiferromagnetic"}, "notes_on_the_results": {"notes": ["The remaining notes are on the crystal's structure and ground state.", "The crystal's relaxation began in space group C2/c with 16 atoms in the primitive cell, and didn't keep that symmetry.", "Against the structure on which the magnetic orders were first compared, the lowest one's relaxation strains the crystal by up to 5.7% and shifts atoms by up to 0.29 Å.", "Without a U, the gap in r²SCAN of a compound with moments on an open d shell can be several times too narrow."]}, "run_times": {"this_property": ["Our DFT code, r²SCAN single point with density of states, 2 runs (32 atoms, 72 k-points, 480-point k-mesh for the density of states, spin-polarised): 20 to 22 min each on 16 vCPUs (AMD EPYC).", "Of these, the runs added for the analysis of the shells (methods run: r²SCAN) used 5.9 vCPU-hours.", "Of these, the runs added for the analysis of the band edges (methods run: r²SCAN) used 5.4 vCPU-hours.", "A calculation may also rest on runs that weren't added for it."]}}